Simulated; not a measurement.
{"formula": "Si2BAs", "space_group": "I-42d", "property": "barrier to an atom's migration", "of": {"atom": "As", "mechanism": "interstitial", "path": "the easiest"}, "method": {"name": "r²SCAN in a supercell, on paths from nudged elastic bands in the learned potential PET-MAD", "program": "The DFT code, with UPET 0.3.1 and ASE 3.30 for the paths", "known_error": "For insulators' own interstitials we have compared only four barriers with measurements, and plain r²SCAN was 0.2 to 0.4 eV too low for F in three fluorites, and 0.06 for Ag in AgBr."}, "notes": ["The barrier is the least energy, above the lowest form of one isolated interstitial, at which the hops that were found join into an endless path. The energy to make the interstitial, its binding to other defects, and zero-point motion are left out.", "The supercell has 64 atoms and repeats every 10.2 Å, with the crystal's lattice held. The supercell is neutral, but its interstitial may pass charge to the crystal's bands, and a real one may be charged.", "The potential's own figures, the hops' lengths and the size corrections come from structures that the learned potential PET-MAD relaxed and DFT didn't. The potential was trained on r²SCAN.", "Each energy has its own size correction, for the strain between the defect and its periodic copies, which the potential finds in a cell of 320 atoms.", "The limiting hop is that of DFT's path, and needn't be the one that sets the potential's own barrier.", "For such a defect a potential can be much farther from DFT than for a simple ion in a salt.", "The search follows a limited number of forms and hops, and can miss a lower path.", "Fixed settings of the search for hops, unless a run says otherwise: BFGS relaxes the defect's forms to 0.015 eV/Å or for 150 steps, whichever comes first. Each hop is first relaxed halfway along, in up to 5 of the roomiest ways past the atoms in between. Only hops that may bear on a barrier, and a few more, get a band, by one of those ways. Another way gets one only if its middle lies below that band's top, so a lower way can be missed. A band starts with 5 to 9 images between its ends, and has springs of 1 eV/Å² and the improved tangent. FIRE moves it to 0.3 eV/Å or for 25 steps, and then, with its top image climbing and looser limits for the others, to 0.04 eV/Å or for 80 steps. A band that passes a resting place is split there. A top image that hasn't settled is then moved on its own, by BFGS. A hop is given up if its ends relax to other places, if over 0.12 eV/Å is left on its top image, or if an atom jumps over 2.2 Å between images. In a larger cell BFGS relaxes each form and saddle to 0.01 eV/Å or for 110 steps, with a saddle kept from moving along its unstable mode, or along its band if none is found. It counts as lost there if its fastest atom's distance to one of its 4 nearest neighbours changes by over 0.3 Å. Any band still running 120 minutes into the search is stopped, and so is any relaxation at 180 minutes.", "Fixed settings of the denser bands in PET-MAD: up to 12 hops that still have no saddle, and may decide the easiest path or the barrier that was asked for, get such bands from two starts, and keep the lower. Those have 7 to 35 images between their ends, whatever number the run has set, and springs of 5 eV/Å². FIRE moves them whole for up to 250 steps, and only then do their top images climb, by BFGS. They are given up 220 minutes into the search, and in this potential the search's other two limits on time are 180 minutes longer than usual.", "Fixed settings of DFT's correction of a hop: it takes up to 10 quasi-Newton steps, which start from the potential's force constants and move no atom over 0.2 Å. They end once the next is predicted to change the energy by under 0.02 eV, or 0.06 after the last that is allowed, and that change is added. A saddle whose first forces reach 0.15 eV/Å (rms) is also tested by a step off it, if any step is left."], "caution": "The crystal's structure or ground state is in some doubt; see the notes after the results.", "values": {"barrier_eV": 0.83, "path_crosses_the_crystal": "along ⟨111⟩, or along a like direction in a separate row", "hops_calculated_in_DFT": [{"between": "form C and form D", "atoms_move_by_Å": [1.16, 1.02], "saddle_above_the_lowest_form_eV": 0.55}, {"between": "form C and form D", "atoms_move_by_Å": [1.81, 1.18], "saddle_above_the_lowest_form_eV": 0.83}, {"between": "form A and form D", "atoms_move_by_Å": [1.73, 1.18], "saddle_above_the_lowest_form_eV": 0.84}, {"between": "form D and form D", "atoms_move_in_step": false, "atoms_move_by_Å": [1.22, 1.22], "saddle_above_the_lowest_form_eV": 0.86}, {"between": "form A and form C", "length_Å": 2.15, "saddle_above_the_lowest_form_eV": 0.88}, {"between": "form C and form D", "atoms_move_by_Å": [1.44, 1.16], "saddle_above_the_lowest_form_eV": 1.02}], "neighbours_of_the_atom_that_moves_farthest": {"at_the_limiting_saddle": "2 Si at 2.23 to 2.46 Å and 1 As at 2.28 Å", "nearest_other_atom_there": "B at 2.54 Å", "nearest_Si_there_had_they_not_moved": "1.89 to 2.36 Å"}, "size_correction_in_the_barrier_eV": -0.01, "by_the_learned_potential_alone": {"barrier_eV": 0.69, "energies_along_the_limiting_hop_without_size_correction_eV": [0.43, 0.51, 0.63, 0.54, 0.44, 0.58, 0.6, 0.66, 0.53], "limiting_hop_bows_by_Å": 0.4}}, "structure": {"cell": {"a": 5.085, "c": 10.043}, "sites": [["Si", "8d", 0.188, 0.25, 0.125], ["B", "4a", 0, 0, 0], ["As", "4b", 0, 0, 0.5]], "relaxed_in": "r²SCAN", "starting_structure": "a calculated one from the Alexandria database"}, "ground_state": {"method": "r²SCAN", "program": "dft", "energy_above_hull_meV_per_atom": 20, "magnetic_order": "none"}, "notes_on_the_results": {"notes": ["As the potential relaxes it, without DFT, the interstitial can rest in several forms. Form A is at (0.12, 0.11, 0.22), with 2 B at 2.14 to 2.42 Å, 2 Si at 2.29 to 2.54 Å and 1 As at 2.34 Å (1 atom of Si has moved 1.2 Å). Form B, which is 0.26 eV higher, is at (0.20, 0.43, 0.34), with 1 B at 1.94 Å and 2 Si at 2.19 to 2.53 Å. Form C, which is 0.38 eV higher, is at (0.07, 0.13, 0.67), with 1 Si at 2.21 Å and 2 As at 2.34 Å. Form D, which is 0.43 eV higher, is a pair of As atoms 2.23 Å apart, in place of one on a site of As.", "In the potential, and before any correction for the cell's size, the limiting hop has a resting place on the way, 0.22 eV below the saddle.", "The supercell's net moment is 0.2 μB with the interstitial at rest, and 0.8 at the saddle. Each was started from one pattern of spins, and other states of the spins or orbitals, which weren't searched, could shift the barrier.", "On the potential's interstitial and saddle, r²SCAN found forces of 0.12 eV/Å (rms). Relaxing them in r²SCAN moved atoms by up to 0.07 Å. That took 1 step for the interstitial and 1 step for the saddle.", "Of 28 candidate hops, the potential has a finished band for 18. The search dropped 4 of the 28 beforehand, for lying over about 5 eV halfway or for sliding to another resting place. With no correction for the cell's size, it has the limiting hop's top at 0.66 eV. The lowest hops that this calculation left to the potential are one from form B to form B, of 2.15 Å in the ab plane, with its top at 0.64 eV; one from form C to form D, in which 2 atoms move, but not in step, by 1.57 and 1.18 Å, at 0.78 eV; one from form C to form D, in which 2 atoms move together, by 1.88 and 1.18 Å, at 0.78 eV. Those with no finished band include one from form B to form D, in which 2 atoms move, by 1.67 and 1.18 Å, whose roughly relaxed middle lies at 1.05 eV.", "No barrier is given for all three directions, since DFT didn't settle the saddle in 10 steps from the learned potential's structure.", "In the supercell the potential has 0.73 eV for the saddle that limits its own easiest path, and on the same structures, with no atom moved, a second potential, PET-OMat, has 0.52 eV.", "The remaining notes are on the crystal's structure and ground state.", "In r²SCAN, a gap as narrow as this crystal's is often half the real one, or less."]}, "run_times": {"this_property": ["The learned potential PET-MAD, relaxations and nudged elastic bands for an interstitial's hops, then single points of the smaller cell in PET-OMat (65 atoms, at least 18 paths, minima and saddles relaxed again with 321 atoms): 4.1 h on 16 vCPUs (AMD EPYC).", "The learned potential PET-MAD, finite-difference Hessian to precondition DFT's steps, 7 runs (65 atoms): 39 to 77 s each on 4 vCPUs, summing to 7.0 min.", "r²SCAN single point, 22 runs (65 atoms, 9 k-points, spin-polarised): 26 to 42 s each on 16 vCPUs (AMD EPYC), summing to 12 min.", "Together these used 70 vCPU-hours."]}}